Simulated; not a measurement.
{"formula": "Sr2(CN2)Cl2", "space_group": "C2/m", "property": "point defect", "of": {"defect": "Si on N's site"}, "method": {"name": "DD-RSH-CAM supercell at one k-point, with the atoms held where r²SCAN left them after a search in PBEsol, and corrected for its size", "program": "VASP 6.6.1, with our DFT code for the band gap and the permittivities, and pydefect 0.10.1 for the correction", "known_error": "Four deep acceptors' levels were 0.4 to 1.2 eV deeper than measured."}, "notes": ["Charges from +3 to −1 were calculated, in a supercell of 56 atoms whose images lie 11.2 Å apart. There, at one mean-value k-point, away from Γ, VASP relaxed 16 defect structures with PBEsol, and then, with r²SCAN, the best at each charge that the defect held. A relaxation stops, often at its first step in the second functional, once it is predicted to gain under 4 meV more in the first or 8 meV in the second, and that gain is counted. One that runs out of steps may have up to 50 meV left. The size correction (after Kumagai and Oba) uses a static permittivity of 6.3 to 7.9 by axis.", "The remaining notes are on the crystal's structure and ground state.", "The gap in r²SCAN is typically 20 to 30% too narrow, by our tests."], "caution": "Some of these results are doubtful; see the notes after them.", "values": {"host_band_gap_eV": 7.12, "stable_charges": [3, 1, 0, -1], "further_charges_may_be_stable": true, "transition_levels": [{"charges": "+3/+1", "above_valence_band_eV": 3.01, "below_conduction_band_eV": 4.11}, {"charges": "+1/0", "above_valence_band_eV": 3.17, "below_conduction_band_eV": 3.95}, {"charges": "0/-1", "above_valence_band_eV": 4.31, "below_conduction_band_eV": 2.81}]}, "structure": {"cell": {"a": 9.655, "b": 4.267, "c": 7.275, "beta": 97.98}, "sites": [["Sr", "4i", 0.3179, 0, 0.2284], ["C", "2a", 0, 0, 0], ["N", "4i", 0.1151, 0, 0.946], ["Cl", "4i", 0.37, 0, 0.6488]], "relaxed_in": "r²SCAN", "starting_structure": "a measured one from the Crystallography Open Database"}, "ground_state": {"method": "r²SCAN", "program": "our DFT code", "energy_above_hull_meV_per_atom": 0, "magnetic_order": "none"}, "notes_on_the_results": {"notes": ["VASP then ran DD-RSH-CAM on six of the defect's structures and on the perfect cell, with the atoms held. Those are the states that were stable in r²SCAN or might become so, and the hybrid hasn't tested any other charge. The valence-band top is the perfect cell's highest level, moved by r²SCAN's step from its k-point to the true top, and the gap of 7.1 eV is DD-RSH-CAM's by our DFT code. DD-RSH-CAM's share of exact exchange falls from 100% at short range to 34% at long range, which is the inverse of the crystal's electronic permittivity, and is half way between at 0.4 Å.", "As the Fermi level rises through the gap, the defect's charge goes from +3 to +1, then 0, then −1. (+3/+1) lies 3.01 eV above the valence-band top and 4.11 eV below the conduction-band bottom. It takes more than one electron at once (negative U), and there the charge +2 lies 0.17 eV higher. (+1/0) lies 3.17 eV above the valence-band top and 3.95 eV below the conduction-band bottom. (0/−1) lies 4.31 eV above the valence-band top and 2.81 eV below the conduction-band bottom.", "Counting from the valence-band top, the study from r²SCAN's energies, in HSE06's gap of 5.5 eV, has (+3/+1) at 1.81 eV; (+1/0) unsettled at 1.83 eV; (0/−1) at 3.41 eV. That puts (+3/+1) 3.65 eV and (0/−1) 2.05 eV below HSE06's conduction-band bottom. That study's energy at a charge of 0 isn't plain r²SCAN's, whose self-interaction tends to spread a carrier. The trapped hole's energy is taken from its orbital, as calculated in the same structure without that carrier.", "At a charge of −1, it has 1 C at 1.70 Å, where N had 1 C at 1.23 Å, and lies 0.5 Å off the site, and one N atom has moved 0.8 Å away from the defect's site. At a charge of 0, with one unpaired electron and 75% of the atoms' spin on one Si and one N, it has 1 C at 1.73 Å, where N had 1 C at 1.23 Å, and lies 0.4 Å off the site. At a charge of +1, it has 1 C at 1.82 Å and 1 N at 1.88 Å, where N had 1 C at 1.23 Å, and lies 0.7 Å off the site, and one Sr atom has moved 0.9 Å away from the defect's site. At a charge of +3, it has 2 N at 1.79 Å and 1 C at 1.99 Å, where N had 1 C at 1.23 Å, and lies 1.3 Å off the site, and one C atom has moved 0.9 Å off its site.", "At a charge of +3, DD-RSH-CAM leaves a force of 2.1 eV/Å, net of any in the perfect cell, on an atom, so that state might gain up to some tenths of an eV by relaxing. With self-interaction taken out, the study in r²SCAN traps a hole 3.41 eV from the valence-band top, at a charge of 0. Methods can differ by half an eV or more on such a carrier, even on one structure.", "No charge more positive than +3 was calculated, though it may reach one, so a level may be missing. Only the nearest neighbours are listed, so longer bonds may be left out."]}, "run_times": {"this_property": ["Our DFT code, r²SCAN DFPT permittivity and Born charges with their ground state (7 atoms, 72 k-points, further k-points of its own for the field's response): 8 s on 16 vCPUs (AMD EPYC).", "Our DFT code, RPA@r²SCAN dielectric matrix at one q-point with its ground state (7 atoms, 4 k-points, 1,332 empty bands, 150 eV screening cutoff): 9 s on 16 vCPUs (AMD EPYC).", "Our DFT code, DD-RSH-CAM single point (7 atoms, 36 k-points): 11 s on 16 vCPUs (AMD EPYC).", "Our DFT code, DD-RSH-CAM's screened stand-in single point with band energies (7 atoms, 36 k-points, bands at 3 k-points): 27 s on 16 vCPUs (Intel Xeon).", "Our DFT code, r²SCAN single point (7 atoms, 72 k-points): 5 s on 4 vCPUs (AMD EPYC).", "Our DFT code, HSE06 single point with band energies (7 atoms, 36 k-points, bands at 3 k-points): 30 s on 16 vCPUs (Intel Xeon).", "Our DFT code, r²SCAN single point with band energies (7 atoms, 162 k-points, bands at 4 k-points): 5 s on 4 vCPUs (AMD EPYC).", "Our DFT code, r²SCAN DFPT Γ-point phonons, permittivity and Born charges with their ground state (7 atoms, 72 k-points, further k-points of its own for the field's response): 8 s on 16 vCPUs (AMD EPYC).", "pydefect, finite-size charge corrections, 29 runs: 1 to 5 s each on 4 vCPUs, summing to 69 s.", "Its runs, timed or not, include those on the perfect crystal, and the semilocal search for the defect's structures."]}}